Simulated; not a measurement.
{"material": "amorphous SiO₂/largely crystalline HfO₂ with an oxide layer of 50% Mg and 50% Sr, at 10.9×10¹⁴ cations/cm²", "family": "thinner and thicker dipole layers between amorphous silica and largely crystalline hafnia", "design": {"dopant": "Mg", "codopant": "Sr", "share": 50, "cations": 12}, "added_cations_1e14_per_cm2": {"Mg": 5.44, "Sr": 5.44}, "method": "Learned potentials made this structure. NEP89 quenched the two films, and PET-MAD relaxed them, and then, with every mass set to 25 u, melted the middle of the stack at 5000 K, held it at 3200 K for 4.5 ps, cooled it to 1400 K in 9 ps and then to 100 K, and relaxed it. r²SCAN at 500 eV (PAW, Γ point, dipole correction) then relaxed it for up to 12 steps, towards 0.12 eV/Å. Atoms tagged 0 stayed where the potentials put them, and those tagged 2 moved as one body. The undoped stacks' and crystalline oxides' values were calculated beforehand in the DFT code, with the same PAW files. A threshold shift is the vacuum step of a blank, which is the same stack with a layer of HfO₂, less this stack's. The blank's layer has as many cations as this one. What HSE06 adds to the blank is taken from a blank with eight. No cell was tested for whether bonds still join the silica to the hafnia.", "check_against_measurements": "At this dose the method failed its check. With La, Al and Y, mean shifts from the blank were 0.37 V off, where predicting no shift gives 0.29, though the three came out in the measured order. From the stack with no layer, which wasn't the check's zero, they were 0.20 V off. The measured values were interpolated or scaled from other doses, and the other elements and quantities are unchecked at this one. Measured with Mg alone, in other stacks: −0.2 V (Ritzenthaler et al., ICICDT 2015) and −0.5 V (Sato et al., VLSI Symposium 2008), both at unknown doses. Measured with Sr alone, in other stacks: the most negative of five caps of unknown dose (Kirsch et al., Applied Physics Letters, 2008), whose shifts were 0.25 to 0.6 V in size (Sivasubramani et al., VLSI Symposium 2007).", "limits": "There is no silicon channel, gate metal or fixed charge, and the layer was put at the interface by hand. The potentials have no explicit long-range electrostatics. PET-MAD's energies favour large dipoles more than r²SCAN's do, so it probably exaggerates differences between layers. The slab's free faces can set its gap. The melt's height is fixed by an assumed volume for each oxide, which the added thickness mostly repeats.", "note": "This is one small glass. Its step scatters from glass to glass by 0.6 to 1.2 V, depending on the layer, so only the mean of many is a prediction. A state's shares are as the DFT code divides it among the atoms, and another division would give other shares.", "zero_of_the_shifts": "The blank only adds HfO₂ to HfO₂, which should shift nothing, yet its vacuum step lies 0.41 ± 0.05 V from that of the stack with no layer, for an unknown cause. So the zero of these shifts is unsure by about that much, and those from the blank were mostly more negative than the measured ones.", "threshold_shift_of_all_cells_V": {"mean": -1.234, "standard_error": 0.091, "cells": 128, "mean_from_the_stack_with_no_layer": -0.824}, "r2SCAN": {"vacuum_step_hafnia_less_silica_eV": -0.737, "slab_gap_eV": 4.098, "highest_filled_state_shares": {"O": 0.94, "Si": 0.0, "Hf": 0.04, "Mg": 0.02, "Sr": 0.01}, "lowest_empty_state_shares": {"O": 0.61, "Si": 0.06, "Hf": 0.16, "Mg": 0.08, "Sr": 0.1}, "threshold_shift_V": -0.701, "largest_force_left_eV_per_angstrom": 0.094, "dopants": {"Mg": {"effective_coordination_number": 4.44, "oxygen_bond_angstrom": 2.029, "share_of_its_oxygens_on_Si": 0.52, "share_of_its_oxygens_on_Hf": 0.48}, "Sr": {"effective_coordination_number": 5.87, "oxygen_bond_angstrom": 2.553, "share_of_its_oxygens_on_Si": 0.41, "share_of_its_oxygens_on_Hf": 0.66}}, "Si_O_Si_bridges": 40, "oxygens_on_one_Si": 16, "O_O_bonds": 0}, "structure_from_the_learned_potentials": {"cell_angstrom": [10.5, 10.5, 30.0], "elements": "O Si Si O O Si Si O O Si O O O O O O Si Si O O O O O Si O O O O O Si O O Si Si Si O O O O O Si O Si O O Si O Si O O O O O O Si Si Si O Si O Si O O O O O Si Si Si O O O O O Hf O O O O O Hf O Hf O Hf O O O O Hf O O O O O Hf O Hf Hf O Hf O O Hf Hf O O O O Hf O O Hf O O Hf Hf O Hf Hf O Hf Hf O O O Hf O O O O Hf O Hf O O Hf Hf O O O O O O O O Mg O Sr Mg Mg O Sr O Sr O O O O O Mg Sr O Sr Mg Mg O Sr", "tags": "100010010110110111110011000011111010011100101100100110011100101100100111222212212121221211222221122221211212112212211212111111212112211222111111111111111111111111111111", "positions_angstrom": [[1.354, 2.694, 10.874], [0.858, 0.258, 6.734], [0.683, 7.931, 6.386], [0.767, 7.976, 8.017], [5.388, 3.624, 12.469], [5.648, 7.048, 6.641], [1.409, 3.101, 6.799], [3.558, 4.401, 14.242], [6.904, 7.275, 5.589], [2.94, 9.766, 11.05], [1.011, 7.494, 12.641], [8.52, 2.298, 8.262], [6.292, 9.391, 9.648], [4.146, 0.098, 10.385], [2.857, 6.079, 8.106], [4.923, 2.087, 14.614], [2.521, 5.514, 14.752], [5.79, 0.179, 10.55], [9.4, 9.888, 12.849], [2.255, 8.799, 9.964], [10.346, 3.455, 6.541], [1.143, 9.414, 5.852], [7.25, 1.215, 16.287], [2.214, 8.223, 13.472], [4.306, 6.373, 5.985], [8.108, 4.556, 7.04], [7.948, 8.412, 7.673], [8.141, 2.042, 5.789], [8.398, 0.322, 10.75], [7.625, 2.488, 9.655], [9.656, 5.79, 11.935], [1.642, 5.193, 10.117], [4.284, 3.09, 13.556], [8.178, 8.204, 6.052], [9.06, 9.471, 11.293], [1.36, 10.481, 8.257], [1.685, 6.778, 5.858], [3.314, 8.83, 12.376], [8.243, 7.975, 11.321], [1.578, 9.228, 14.531], [8.206, 0.493, 6.342], [6.148, 6.028, 7.789], [0.031, 6.33, 13.218], [6.993, 0.261, 7.437], [0.393, 1.757, 13.065], [2.874, 9.997, 18.205], [1.627, 2.932, 8.386], [8.802, 3.104, 6.865], [10.227, 9.152, 10.181], [5.395, 8.51, 7.37], [6.852, 3.969, 9.291], [8.329, 2.933, 11.033], [4.313, 6.309, 10.504], [9.749, 0.4, 6.856], [2.838, 5.842, 6.512], [2.014, 3.614, 9.782], [8.38, 6.344, 11.036], [7.058, 5.625, 11.691], [6.639, 9.308, 8.105], [1.596, 1.596, 6.166], [1.696, 1.799, 12.166], [2.412, 4.269, 6.226], [0.956, 2.958, 18.808], [6.013, 10.218, 12.041], [9.667, 7.594, 5.863], [8.064, 9.692, 5.347], [3.15, 5.675, 9.634], [0.899, 9.18, 9.107], [7.376, 5.182, 8.357], [8.347, 6.019, 9.416], [1.84, 0.27, 11.639], [3.644, 3.998, 9.706], [4.598, 6.533, 22.841], [4.268, 8.282, 24.652], [3.12, 10.033, 24.226], [7.077, 4.783, 24.606], [2.531, 0.748, 17.209], [9.522, 8.286, 24.649], [7.12, 10.036, 22.646], [8.138, 2.425, 13.794], [0.456, 1.283, 23.12], [2.843, 5.394, 20.017], [5.713, 4.782, 23.128], [8.544, 8.493, 20.318], [3.123, 3.032, 24.224], [1.825, 4.788, 24.602], [5.152, 4.496, 16.868], [7.126, 6.527, 22.644], [3.69, 3.28, 19.001], [10.287, 10.01, 20.271], [4.596, 3.033, 22.833], [4.594, 10.036, 22.842], [9.847, 6.536, 22.836], [1.824, 1.283, 24.592], [9.521, 4.788, 24.653], [3.484, 10.259, 20.871], [3.228, 8.133, 20.674], [8.376, 6.533, 24.229], [5.711, 1.285, 23.131], [9.519, 1.279, 24.648], [8.374, 3.034, 24.234], [10.469, 1.496, 15.684], [1.87, 3.037, 22.64], [5.111, 2.876, 20.33], [8.636, 2.56, 15.767], [7.126, 3.033, 22.648], [2.842, 8.595, 17.464], [9.846, 3.037, 22.844], [5.684, 0.953, 20.99], [7.967, 7.707, 15.333], [9.84, 10.033, 22.831], [7.08, 8.283, 24.598], [0.634, 1.439, 17.569], [1.87, 10.03, 22.639], [1.875, 6.532, 22.64], [8.278, 0.087, 17.656], [9.355, 6.616, 20.359], [4.265, 1.287, 24.652], [6.8, 5.013, 17.823], [3.123, 6.532, 24.227], [6.716, 9.679, 18.378], [6.934, 9.765, 20.342], [4.568, 6.616, 20.485], [0.186, 6.829, 18.992], [5.377, 4.75, 21.051], [10.306, 10.149, 18.168], [0.461, 4.787, 23.125], [5.084, 6.352, 18.634], [1.827, 8.285, 24.596], [0.29, 1.281, 21.038], [5.748, 8.269, 21.03], [8.374, 10.032, 24.228], [7.077, 1.287, 24.607], [1.999, 3.454, 20.372], [8.088, 5.405, 19.494], [4.267, 4.779, 24.647], [0.46, 8.286, 23.121], [5.709, 8.284, 23.128], [6.485, 3.098, 18.952], [8.475, 0.514, 19.858], [0.33, 4.807, 21.0], [9.154, 2.013, 17.786], [3.201, 1.771, 20.889], [6.345, 8.292, 14.457], [3.08, 2.312, 12.772], [1.851, 10.142, 19.538], [0.234, 0.107, 14.175], [7.146, 6.798, 16.808], [4.734, 7.462, 16.441], [3.577, 4.992, 17.981], [1.673, 6.889, 20.479], [1.058, 5.302, 14.007], [5.648, 7.781, 12.093], [2.471, 5.7, 16.36], [6.584, 0.365, 14.123], [8.065, 4.263, 16.438], [9.515, 6.826, 14.388], [8.805, 9.271, 16.141], [3.088, 7.017, 14.221], [0.409, 8.254, 21.108], [9.129, 1.54, 12.183], [8.926, 3.003, 20.147], [6.268, 1.592, 9.894], [4.888, 2.091, 17.017], [7.367, 3.781, 12.569], [5.371, 4.558, 10.733], [4.252, 10.336, 19.0], [0.707, 7.758, 16.849]]}, "structure_after_r2SCAN": {"cell_angstrom": [10.5, 10.5, 30.0], "elements": "O Si Si O O Si Si O O Si O O O O O O Si Si O O O O O Si O O O O O Si O O Si Si Si O O O O O Si O Si O O Si O Si O O O O O O Si Si Si O Si O Si O O O O O Si Si Si O O O O O Hf O O O O O Hf O Hf O Hf O O O O Hf O O O O O Hf O Hf Hf O Hf O O Hf Hf O O O O Hf O O Hf O O Hf Hf O Hf Hf O Hf Hf O O O Hf O O O O Hf O Hf O O Hf Hf O O O O O O O O Mg O Sr Mg Mg O Sr O Sr O O O O O Mg Sr O Sr Mg Mg O Sr", "tags": "100010010110110111110011000011111010011100101100100110011100101100100111222212212121221211222221122221211212112212211212111111212112211222111111111111111111111111111111", "positions_angstrom": [[1.352, 2.744, 10.896], [0.858, 0.258, 6.734], [0.683, 7.931, 6.386], [0.767, 7.976, 8.017], [5.436, 3.503, 12.355], [5.648, 7.048, 6.641], [1.409, 3.101, 6.799], [3.667, 4.368, 14.089], [6.904, 7.275, 5.589], [2.97, 9.774, 10.958], [1.103, 7.446, 12.493], [8.52, 2.298, 8.262], [6.306, 9.375, 9.649], [4.174, 0.111, 10.305], [2.857, 6.079, 8.106], [4.984, 2.031, 14.532], [2.641, 5.483, 14.602], [5.808, 0.184, 10.529], [9.381, 9.811, 12.838], [2.284, 8.775, 9.905], [10.346, 3.455, 6.541], [1.143, 9.414, 5.852], [7.379, 1.233, 16.217], [2.278, 8.19, 13.347], [4.306, 6.373, 5.985], [8.108, 4.556, 7.04], [7.948, 8.412, 7.673], [8.141, 2.042, 5.789], [8.389, 0.261, 10.734], [7.627, 2.496, 9.639], [9.712, 5.744, 11.848], [1.639, 5.213, 10.11], [4.339, 3.006, 13.458], [8.178, 8.204, 6.052], [9.06, 9.419, 11.279], [1.36, 10.481, 8.257], [1.685, 6.778, 5.858], [3.362, 8.86, 12.287], [8.251, 7.929, 11.297], [1.617, 9.157, 14.422], [8.206, 0.493, 6.342], [6.148, 6.028, 7.789], [0.136, 6.284, 13.093], [6.993, 0.261, 7.437], [0.407, 1.649, 13.007], [3.05, 9.971, 18.008], [1.627, 2.932, 8.386], [8.802, 3.104, 6.865], [10.246, 9.122, 10.191], [5.395, 8.51, 7.37], [6.852, 3.969, 9.291], [8.362, 2.904, 11.001], [4.32, 6.304, 10.502], [9.749, 0.4, 6.856], [2.838, 5.842, 6.512], [2.005, 3.632, 9.779], [8.403, 6.303, 11.016], [7.086, 5.592, 11.677], [6.639, 9.308, 8.105], [1.596, 1.596, 6.166], [1.707, 1.76, 12.119], [2.412, 4.269, 6.226], [1.164, 2.981, 18.586], [6.0, 10.238, 12.025], [9.667, 7.594, 5.863], [8.064, 9.692, 5.347], [3.148, 5.683, 9.633], [0.899, 9.18, 9.107], [7.376, 5.182, 8.357], [8.361, 6.005, 9.394], [1.843, 0.274, 11.485], [3.635, 4.005, 9.696], [4.804, 6.493, 22.648], [4.474, 8.243, 24.458], [3.326, 9.993, 24.033], [7.283, 4.743, 24.412], [2.69, 0.732, 17.031], [9.727, 8.246, 24.456], [7.326, 9.997, 22.453], [8.197, 2.374, 13.728], [0.662, 1.244, 22.926], [3.037, 5.362, 19.836], [5.918, 4.743, 22.934], [8.76, 8.448, 20.177], [3.328, 2.993, 24.03], [2.031, 4.749, 24.409], [5.339, 4.49, 16.703], [7.332, 6.487, 22.451], [3.879, 3.246, 18.841], [10.49, 9.968, 20.098], [4.802, 2.993, 22.64], [4.8, 9.996, 22.648], [10.053, 6.497, 22.643], [2.029, 1.244, 24.399], [9.726, 4.749, 24.459], [3.707, 10.205, 20.675], [3.428, 8.096, 20.475], [8.582, 6.494, 24.036], [5.917, 1.246, 22.937], [9.724, 1.239, 24.454], [8.58, 2.994, 24.041], [10.603, 1.5, 15.57], [2.076, 2.997, 22.446], [5.298, 2.838, 20.17], [8.781, 2.558, 15.679], [7.332, 2.994, 22.454], [3.017, 8.576, 17.249], [10.052, 2.998, 22.65], [5.886, 0.906, 20.793], [8.116, 7.737, 15.164], [10.046, 9.994, 22.638], [7.285, 8.243, 24.404], [0.803, 1.42, 17.423], [2.076, 9.991, 22.445], [2.081, 6.493, 22.446], [8.451, 0.071, 17.514], [9.574, 6.556, 20.194], [4.471, 1.248, 24.458], [6.985, 5.011, 17.673], [3.328, 6.492, 24.034], [6.928, 9.592, 18.212], [7.148, 9.702, 20.171], [4.758, 6.574, 20.315], [0.375, 6.79, 18.809], [5.576, 4.715, 20.865], [10.48, 10.112, 17.99], [0.667, 4.748, 22.931], [5.302, 6.329, 18.472], [2.033, 8.246, 24.403], [0.501, 1.264, 20.826], [5.93, 8.237, 20.841], [8.58, 9.993, 24.035], [7.282, 1.248, 24.413], [2.178, 3.397, 20.178], [8.282, 5.38, 19.328], [4.473, 4.739, 24.453], [0.666, 8.247, 22.928], [5.914, 8.245, 22.934], [6.664, 3.085, 18.791], [8.671, 0.467, 19.692], [0.507, 4.774, 20.81], [9.325, 2.004, 17.674], [3.4, 1.713, 20.702], [6.436, 8.277, 14.354], [3.103, 2.222, 12.736], [2.043, 10.092, 19.349], [0.226, 0.016, 14.152], [7.344, 6.795, 16.631], [4.91, 7.409, 16.277], [3.766, 4.966, 17.83], [1.878, 6.867, 20.279], [1.176, 5.26, 13.864], [5.677, 7.789, 12.042], [2.624, 5.665, 16.206], [6.653, 0.328, 14.103], [8.281, 4.287, 16.308], [9.647, 6.797, 14.269], [8.956, 9.325, 15.92], [3.19, 6.987, 14.055], [0.624, 8.216, 20.918], [9.152, 1.49, 12.133], [9.079, 2.966, 20.01], [6.288, 1.587, 9.863], [5.044, 2.07, 16.914], [7.394, 3.727, 12.538], [5.37, 4.544, 10.707], [4.438, 10.314, 18.785], [0.88, 7.685, 16.684]]}, "run_times": ["melt and quench of 2 cells with the learned potential PET-MAD, 64 runs (168 atoms): 3,238 to 5,884 s each on 4 vCPUs (AMD EPYC, Intel Xeon).", "r²SCAN relaxation, 128 runs (168 atoms): 125 to 979 s each on 16 vCPUs (AMD EPYC, Intel Xeon).", "HSE06 single point, 4 runs (168 atoms): 448 to 914 s each on 16 vCPUs (AMD EPYC, Intel Xeon)."]}